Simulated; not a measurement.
{"formula": "CaLaCrTaO6", "space_group": "Pc", "property": "relaxed structure and formation energy", "method": {"name": "r²SCAN+U (U = 1 eV on Cr)", "program": "dft", "known_error": "On oxides and halides with a U in our tests, it missed measured formation enthalpies by 0.03 eV per atom and volumes by 1% on average. Its competing phases and elements may have used any of our builds. Put on one zero, their energies agreed within 0.13 meV per atom in nine of ten, but about one magnetic run in fifty ended in another state."}, "notes": ["A learned potential took the relaxation's first steps, and DFT finished it. No distortion of lower symmetry was looked for, except any that an order of spins or orbitals brings, so the crystal may be unstable against one.", "The values with spin–orbit coupling rest on a further run, with no atom moved and the spins started along c. All the others leave it out.", "The hull is built from a list of measured and predicted phases of these elements, in the same method. Most of those were relaxed by a learned potential and then loosely by DFT, which in a few left the potential's cell as it was.", "The energies of the metals with a U, and of O₂, F₂ and Cl₂, each have a shift that is fitted to measured formation enthalpies.", "A label such as O1 counts that element's sites, in the structure's order.", "Our list of phases has no other structure of this formula, so none was compared.", "The relaxed crystal is itself among the listed phases, one from the Materials Project.", "Its gap is called direct or indirect in the zone of the magnetic cell, which is twice as large as the crystal's primitive cell and folds its bands.", "In our tests on oxides, the gap in r²SCAN with a U missed measured ones by 0.5 eV on average, and was about as often too wide as too narrow.", "r²SCAN+U can choose the wrong magnetic order, or give one to a crystal that really has none."], "caution": "Some of these results are doubtful; see the notes after them.", "values": {"formation_energy_eV_per_atom": -3.208, "energy_above_hull_meV_per_atom": 70, "band_gap_eV": 1.56, "gap_is_direct": false, "least_direct_gap_eV": 1.59, "density_g_per_cm3": 6.56, "volume_Å3_per_atom": 12.86, "magnetic_order": "antiferromagnetic", "kind_of_order_is_decided_in_this_method": true, "net_moment_μB_per_formula_unit": 0.0, "formation_energy_with_spin_orbit_eV_per_atom": -3.207, "band_gap_with_spin_orbit_eV": 1.54, "dimensions_of_bonding": 3, "is_polar": true, "nearest_neighbours_Å": {"Ta–O": 1.96, "Cr–O": 2.02, "Ca–O": 2.29, "La–O": 2.32}, "neighbours": {"Ca": "7 O (6 at 2.29 to 2.58 and 1 at 2.98 Å) [1 more O at 3.15 Å]", "La": "10 O at 2.32 to 3.30 Å [2 more O at 3.54 to 3.56 Å]", "Cr": "6 O (4 at 2.02 to 2.07 and 2 at 2.43 to 2.48 Å) [CrO₆ octahedron, uneven bonds, angles 82 to 98°]", "Ta": "6 O at 1.96 to 2.02 Å [TaO₆ octahedron, angles 86 to 93°]", "O1": "1 Ta at 1.99 Å, 1 Cr at 2.02 Å (Ta–O–Cr 151°), 1 La at 2.46 Å and 2 Ca at 2.58 and 2.98 Å", "O2": "1 Ta at 1.99 Å, 1 Cr at 2.04 Å (Ta–O–Cr 152°), 1 Ca at 2.44 Å and 2 La at 2.67 and 2.94 Å", "O3": "1 Ta at 2.00 Å, 1 Cr at 2.07 Å (Ta–O–Cr 147°), 1 La at 2.41 Å and 1 Ca at 2.49 Å", "O4 and O5": "1 Ta at 1.96 to 1.98 Å, 1 Ca at 2.29 to 2.40 Å, 1 Cr at 2.43 to 2.48 Å and 1 La at 2.32 to 2.48 Å", "O6": "1 Ta at 2.02 Å, 1 Cr at 2.07 Å (Ta–O–Cr 144°), 1 Ca at 2.39 Å and 2 La at 2.55 and 3.14 Å"}, "shortest_distances_of_other_pairs_Å": {"Ca–Cr": 3.28, "La–Cr": 3.3, "Ca–Ta": 3.32, "La–Ta": 3.36, "Ca–La": 3.71, "Cr–Ta": 3.88}, "lowest_mixture_of_other_formulas": [{"formula": "Ca2CrTaO6", "space_group": "P2_1/c", "share_of_atoms": 0.5, "formation_energy_eV_per_atom": -3.204, "structure_is_from": "the Materials Project"}, {"formula": "LaTaO4", "space_group": "P2_1/c", "share_of_atoms": 0.2, "formation_energy_eV_per_atom": -3.62, "structure_is_from": "the Materials Project"}, {"formula": "La3TaO7", "space_group": "Cmcm", "share_of_atoms": 0.183, "formation_energy_eV_per_atom": -3.741, "structure_is_from": "the Materials Project"}, {"formula": "LaCrO3", "space_group": "Pnma", "share_of_atoms": 0.083, "formation_energy_eV_per_atom": -3.199, "structure_is_from": "the Materials Project"}, {"formula": "Cr", "share_of_atoms": 0.033}], "energy_above_that_mixture_meV_per_atom": 70}, "structure": {"cell": {"a": 5.443, "b": 5.569, "c": 10.038, "beta": 122.27}, "sites": [["Ca", "2a", 0, 0.2034, 0], ["La", "2a", 0.4506, 0.2894, 0.4918], ["Cr", "2a", 0.2186, 0.2522, 0.7452], ["Ta", "2a", 0.7205, 0.2472, 0.2443], ["O", "2a", 0.0519, 0.0328, 0.2951], ["O", "2a", 0.3879, 0.458, 0.1977], ["O", "2a", 0.4461, 0.0306, 0.683], ["O", "2a", 0.6153, 0.2868, 0.026], ["O", "2a", 0.8431, 0.2063, 0.468], ["O", "2a", 0.9922, 0.4697, 0.8105]], "relaxed_in": "r²SCAN+U (U = 1 eV on Cr)", "before_relaxation": {"source": "a calculated one from the Materials Project", "space_group": "Pc", "cell": {"a": 5.494, "b": 5.655, "c": 10.089, "beta": 122.29}, "sites": [["Ca", "2a", 0, 0.2003, 0], ["La", "2a", 0.4482, 0.2959, 0.4894], ["Cr", "2a", 0.22, 0.2516, 0.7443], ["Ta", "2a", 0.7207, 0.2467, 0.2431], ["O", "2a", 0.0577, 0.0415, 0.2942], ["O", "2a", 0.3855, 0.4524, 0.1963], ["O", "2a", 0.4528, 0.0342, 0.6792], ["O", "2a", 0.6154, 0.2925, 0.0239], ["O", "2a", 0.8376, 0.2027, 0.4667], ["O", "2a", 0.9886, 0.4687, 0.8112]]}}, "notes_on_the_results": {"notes": ["Through its 7 O, Ca shares faces with 1 La and 1 Cr, edges with 3 La, 1 Cr and 3 Ta, and corners with 2 Ca, 2 La, 2 Cr and 1 Ta. Through its 10 O, La shares faces with 1 Ca, 2 Cr and 2 Ta, edges with 3 Ca, 2 Cr and 2 Ta, and corners with 2 Ca and 8 La. Through its 6 O, Cr shares faces with 1 Ca and 2 La, edges with 1 Ca and 2 La, and corners with 2 Ca and 6 Ta. Through its 6 O, Ta shares faces with 2 La, edges with 3 Ca and 2 La, and corners with 1 Ca and 6 Cr.", "The formation energy is relative to fcc Ca, double hcp La, Cr's fitted energy, bcc Ta and O₂'s fitted energy.", "The lowest calculated mixture of competing phases rests on the fitted energy of Cr, with which that metal's compounds are usually off by 0.1 eV for each of its atoms, and seldom by over 0.3. Alloys and other metal-rich compounds of Cr are left out in r²SCAN+U, and one of them might lower the mixture.", "Occupations of the d shells' natural orbitals, out of 1 for each spin, with U = 1 eV on Cr: Cr, majority 0.98 × 2, 0.97, 0.94, 0.24 and minority 0.17, 0.09, 0.07, 0.05, 0.04.", "The electrons with a U may settle in several states, and this is the lowest that a search found in this cell."]}, "run_times": {"relaxation_and_ground_state": ["The learned potential PET-OMat, first guess at the structure, which DFT may not use (20 atoms): 11 s on 4 vCPUs (AMD EPYC).", "r²SCAN+U single point, 6 runs (20 atoms, spin-polarised): from 27 s (36 k-points, light settings) to 41 s (36 k-points) on 4 vCPUs (AMD EPYC), summing to 3.4 min.", "r²SCAN+U single point, 18 runs (spin-polarised): from 12 s (20 atoms, 36 k-points, light settings) to 59 s (40 atoms, 80 k-points) on 16 vCPUs, summing to 8.6 min.", "r²SCAN+U search for the lowest filling of the orbitals, 2 runs (spin-polarised, light settings): 63 s (20 atoms, 12 k-points) and 73 s (40 atoms, 9 k-points) on 4 vCPUs (AMD EPYC).", "r²SCAN+U relaxation (20 atoms, 36 k-points, spin-polarised, 6 steps): 23 s on 16 vCPUs (AMD EPYC).", "r²SCAN+U single point with band energies, 4 runs (40 atoms, spin-polarised): from 34 s (18 k-points, bands at 11 k-points) to 2.0 min (80 k-points, bands at 43 k-points) on 16 vCPUs (AMD EPYC), summing to 5.2 min.", "r²SCAN+U+SOC single point with band energies (40 atoms, 18 k-points, bands at 11 k-points): 98 s on 16 vCPUs (AMD EPYC).", "Together these used 4.6 vCPU-hours."]}}